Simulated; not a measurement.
{"step": "Zr(N(CH3)2)2* → Zr(CH3NCH2)(N(CH3)2)* + H*", "face": "ZrSi₂(021)", "about": "Part of a network of reactions for the thermal atomic layer deposition of ZrSi2 on itself. The slab was cut from the crystal at rev-vdW-DF2's lattice (a = 3.698, b = 14.789, c = 3.674 Å), and is 8.9 Å thick, with its lowest 56% of atoms held and Si outermost. In rev-vdW-DF2 it had the lowest surface energy, by only 2.8%, of 36 endings of 9 low-index faces that aren't polar, each in its smallest cell, at chemical potentials midway between those of the film's equilibria with its two neighbouring solids. In rev-vdW-DF2's tests of this slab with Cl, CO and an adatom, a finer k-mesh than the energies' moved an energy of adsorption by up to 0.02 eV (1.3%), a wider cell (where the site was the same) by 0.03 eV (2.3%), and more held layers by 0.10 eV (7.1%), where the percentages are of those energies' mean size. By rev-vdW-DF2's static energies this ending would take up more Si even at the film's Si-poor limit, so a lone fragment here binds to a face that would probably be partly covered.", "method": "Plane-wave PAW DFT in our DFT code. rev-vdW-DF2 made the structures and vibrations, from starts that learned potentials proposed, and r²SCAN+rVV10, optB88-vdW and RPBE are single points on those structures. optB88-vdW is close kin to rev-vdW-DF2, so their agreement shows little, and RPBE has no dispersion, so it binds large fragments too weakly. A star marks what is adsorbed. Each fragment is alone in its cell on a clean face, where a film that grows is crowded and rough. Energies are electronic, with no zero-point energy unless they say so. The slab is Zr18Si36, with its lowest 30 atoms held, in a cell of 0.92 nm² by 27.5 Å, with a dipole correction. Its k-mesh is 2×2 shifted for structures and 3×3 for energies, which are extrapolated from a Gaussian smearing of 0.2 eV. Each energy had a search for lower electronic states. rev-vdW-DF2's also tested for a magnet, and the other methods have spin only where it found one. Wavenumbers are with the slab held still, so by the reduced mass the stretch of a bond to one of its atoms is too low, by up to about half where that atom is much the lighter. Reactants and products are each at their lowest found, and apart, from runs that aren't among those timed here. Atoms count as bonded within 1.22 times the sum of their covalent radii plus 0.1 Å, and hollows of different stacking aren't told apart.", "search": "The learned potential PET-MAD began 18 scans and 40 guesses with the bonds half made, and refined the lowest, which it also tried at 24 other places. Another learned potential climbed from 32 copies of the lowest tops. DFT tried 4 of the lowest paths, and a lower one may exist. Moves between sites and conformers are taken to be faster than the step. One calculator jumped between all these structures, which is the likely cause of any warning on its trajectory's energy.", "known_errors": ["Against 15 barriers of small molecules on Ru, Rh, Ir and NiAl, derived from measurements (three are those of functionals that match molecular beams, one of them RPBE), the mean absolute error was 0.41 eV (46% of the mean size) in rev-vdW-DF2, 0.50 (55%) in r²SCAN+rVV10, 0.35 (39%) in optB88-vdW and 0.16 (18%) in RPBE. On average rev-vdW-DF2 put the 7 from the gas 0.56 eV (77%) too low, the 5 splittings on the surface 0.29 eV (31%) too low and the 3 recombinations 0.28 eV (22%) too high. In rev-vdW-DF2, 29 differences between them of over 0.2 eV (0.87 on average) were 58% off, and 86% had the right sign. So rev-vdW-DF2 missed our pass mark (0.2 eV and 25%, with differences under 50% off and 85% right in sign). RPBE met it. Trends between faces are barely tested. No measured case had a halogen, a precursor or a large ligand, or was on Mo or a silicide.", "In all 26 whole reactions that were checked against tabulated enthalpies (of metal halides, carbonyls and RuO₄), all four methods put the way from the gaseous precursor to the film too far uphill, by a mean 1.6 to 1.9 eV a molecule (47% to 57% of the mean size). Their spread doesn't show this error, and how it's shared among the steps is unknown.", "A random 162 steps were searched again on PET-MAD alone, about three times as hard and from another seed. In rev-vdW-DF2 its top was over 0.1 eV lower (about 14% of a typical barrier) in 24, and that much higher in 11. Only 10 of the lower ones were converged saddles that lead to the products, and those were at most 0.5 eV lower.", "As a test of the program alone, VASP made r²SCAN+rVV10 single points on the same structures for 1099 steps of smaller fragments without spin. Its barriers differed from our DFT code's by a mean 0.004 eV (0.6% of their mean size), and by at most 0.03."], "outcome": "The top is a saddle that was converged on DFT's forces, with a negative curvature along its mode. DFT relaxations from its two sides gave the structures before and after it. Those could stop at 0.05 eV/Å, so either may be a shelf and no true minimum.", "top_above_the_reactants_eV": {"rev-vdW-DF2": 1.0, "r²SCAN+rVV10": 1.06, "optB88-vdW": 1.04, "RPBE": 1.04, "range": "0.06 eV, 6% of their mean size (0.06 eV without RPBE)"}, "reaction_energy_eV": {"rev-vdW-DF2": -0.25, "r²SCAN+rVV10": -0.32, "optB88-vdW": -0.18, "RPBE": -0.16, "range": "0.16 eV, 70% of their mean size (0.14 eV without RPBE)", "signs": "agree"}, "rates": {"about": "By transition-state theory, at kT/h over the highest in free energy of the top and the two sides, with no tunnelling, diffusion or count of equivalent paths. Where two fragments meet, a constant is per site, and is to be multiplied by both coverages. The adsorbate's atoms vibrate harmonically on a rigid slab, with imaginary modes and those under 50 cm⁻¹ raised to that, which understates the entropy of what is loosely bound.", "°C": [200, 300, 400], "forward": {"rev-vdW-DF2_zero_point_change_to_the_top_eV": -0.14, "rev-vdW-DF2_prefactor_over_the_top_at_300_°C_per_s": "3.1e+12", "log10_rate_constant_per_s": {"rev-vdW-DF2": [3.3, 4.9, 6.1], "r²SCAN+rVV10": [2.6, 4.4, 5.6], "optB88-vdW": [2.9, 4.6, 5.8], "RPBE": [2.8, 4.6, 5.8], "range": [0.7, 0.5, 0.5], "range_without_RPBE": [0.7, 0.5, 0.5]}}, "backward": {"rev-vdW-DF2_zero_point_change_to_the_top_eV": -0.01, "rev-vdW-DF2_prefactor_over_the_top_at_300_°C_per_s": "1.0e+13", "log10_rate_constant_per_s": {"rev-vdW-DF2": [-0.2, 2.1, 3.8], "r²SCAN+rVV10": [-1.7, 0.9, 2.7], "optB88-vdW": [0.1, 2.4, 4.0], "RPBE": [0.4, 2.6, 4.2], "range": [2.1, 1.7, 1.5], "range_without_RPBE": [1.8, 1.5, 1.3]}}}, "in_rev-vdW-DF2": {"apart": {"Zr(N(CH3)2)2*": "Zr to 3 Si and 3 Zr; N to 1 Zr", "Zr(CH3NCH2)(N(CH3)2)*": "Zr to 4 Si and 2 Zr; C to 1 Zr; H to 1 Zr; N to 1 Si", "H*": "H to 1 Si and 1 Zr"}, "along_the_path": {"before": {"eV_against_the_top_on_the_structures_mesh": -0.98, "parting_C11–H14_Å": 1.1, "bonded": "Zr to 4 Si and 2 Zr; N to 1 Si"}, "top": {"eV_against_the_top_on_the_structures_mesh": 0.0, "parting_C11–H14_Å": 1.67, "bonded": "Zr to 4 Si and 2 Zr; H to 1 Zr; N to 1 Si"}, "after": {"eV_against_the_top_on_the_structures_mesh": -0.18, "parting_C11–H14_Å": 2.26, "bonded": "Zr to 3 Si and 2 Zr; H to 1 Zr; N to 1 Si"}}, "at_the_top": {"bonds_to_the_slab_Å": {"Zr1–Si(s)": [2.93, 2.94, 3.0, 3.25], "Zr1–Zr(s)": [3.12, 3.21], "H14–Zr(s)": [2.14], "N15–Si(s)": [1.85]}, "own_bonds_Å": {"Zr1–C2": 2.82, "Zr1–N6": 2.05, "C2–N6": 1.46, "N6–C7": 1.45, "Zr1–C11": 2.39, "Zr1–H14": 1.93, "Zr1–N15": 2.31, "C11–N15": 1.43, "N15–C16": 1.47}, "bader_charge_e": -0.03, "bader_charges_e": {"Zr1": 1.68, "C2": 0.3, "N6": -1.14, "C7": 0.36, "C11": 0.14, "N15": -1.45, "C16": 0.32}, "work_function_eV": {"clean": 4.95, "with_it": 3.6}, "d_band_centre_of_the_bonded_atoms_when_clean_eV": 1.31, "largest_move_of_a_slab_atom_Å": 0.13, "wavenumbers_cm-1": "713i 46 67 75 87 97 117 132 151 160 197 208 265 269 284 299 316 344 443 509 514 704 792 906 913 1038 1043 1050 1053 1100 1104 1154 1170 1188 1229 1378 1389 1394 1412 1413 1430 1433 1436 1439 1458 1526 2811 2868 2880 2897 2898 2908 2945 2962 2990 3010 3025", "structure_Å": "Zr1 0.00 0.00 1.16; C2 0.18 2.16 2.97; H3 -0.52 3.02 2.93; H4 0.81 2.26 3.87; H5 0.85 2.27 2.09; N6 -0.52 0.89 2.93; C7 -1.49 0.73 3.99; H8 -2.25 1.54 3.95; H9 -2.01 -0.23 3.90; H10 -1.01 0.78 4.99; C11 -0.73 -2.10 2.06; H12 -1.51 -2.83 1.82; H13 -0.61 -1.94 3.14; H14 -1.53 -1.15 0.95; N15 0.52 -2.24 1.39; C16 1.66 -2.63 2.24; H17 1.64 -2.03 3.17; H18 1.60 -3.70 2.51; H19 2.61 -2.43 1.72; Si(s) 0.86 -0.43 -1.94; Zr(s) -1.85 -0.97 -1.16; Zr(s) 0.27 2.19 -1.17; Si(s) 2.45 0.61 -0.34; Si(s) 0.51 -2.48 -0.45; Si(s) -2.19 1.56 0.02"}}, "run_times": ["a search for a fragment's poses with the learned potential PET-MAD (73 atoms): 495 s on 16 vCPUs (Intel Xeon).", "a search for a step's saddles with the learned potential PET-MAD (73 atoms): 1,242 s on 16 vCPUs (AMD EPYC).", "rev-vdW-DF2 search for a saddle and its ends in our DFT code, with the learned potential PET-MAD choosing the steps, 2 runs (73 atoms): 234 to 440 s each on 16 vCPUs (AMD EPYC).", "rev-vdW-DF2 relaxation of a slab in our DFT code (54 atoms): 18 s on 16 vCPUs (AMD EPYC).", "rev-vdW-DF2 single point on a slab in our DFT code, with a search for lower electronic states, 3 runs (54 to 73 atoms): 10 to 330 s each on 16 vCPUs (AMD EPYC, Intel Xeon).", "r²SCAN+rVV10 single point on a slab in our DFT code, with a search for lower electronic states, 2 runs (54 to 73 atoms): 50 to 227 s each on 16 vCPUs (AMD EPYC, Intel Xeon).", "optB88-vdW single point on a slab in our DFT code, with a search for lower electronic states, 2 runs (54 to 73 atoms): 49 to 75 s each on 16 vCPUs (Intel Xeon).", "RPBE single point on a slab in our DFT code, with a search for lower electronic states, 2 runs (54 to 73 atoms): 39 to 42 s each on 16 vCPUs (AMD EPYC, Intel Xeon).", "searches for saddles and their ends with a learned potential, and not DFT (73 atoms): 24 s on one shared H100.", "rev-vdW-DF2 force constants of an adsorbate by finite differences in our DFT code, 4 runs (73 atoms): 245 to 409 s each on 16 vCPUs (AMD EPYC, Intel Xeon)."]}